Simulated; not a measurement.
{"formula": "PbBi6O4(PO4)4", "space_group": "P-1", "property": "Bader charges", "method": {"name": "r²SCAN, with Bader's analysis of the density", "program": "our DFT code", "known_error": "In our tests on over 100 crystals, our DFT code's and VASP's mean charges of an element differed by 0.01 e in the median, and by about 0.3 e at most, in perchlorates, where our DFT code's match a calculation with all the electrons."}, "notes": ["Sites are numbered by element in the order of the structure's list, and are given only where an element's atoms differ by 0.05 e or more.", "A Bader charge is not an oxidation state: in a salt it's usually smaller, and in an alloy it also counts how the atoms share the space.", "Our own script averages the atoms' charges, and gives any maximum of the density on a bond between two like atoms of a non-metal or metalloid to those atoms.", "The values leave out spin–orbit coupling.", "The remaining notes are on the crystal's structure and ground state.", "With spin–orbit coupling a gap in r²SCAN is usually too narrow, so it needn't be nearer the real one than the gap without."], "structure": {"cell": {"a": 6.999, "b": 7.636, "c": 9.217, "alpha": 107.31, "beta": 93.13, "gamma": 112}, "sites": [["Pb", "1a", 0, 0, 0], ["Bi", "2i", 0.1952, 0.6944, 0.6726], ["Bi", "2i", 0.3307, 0.124, 0.5088], ["Bi", "2i", 0.4378, 0.7904, 0.085], ["P", "2i", 0.0473, 0.2691, 0.7566], ["P", "2i", 0.3478, 0.4016, 0.259], ["O", "2i", 0.0458, 0.7874, 0.4157], ["O", "2i", 0.1258, 0.827, 0.1593], ["O", "2i", 0.1319, 0.2673, 0.2812], ["O", "2i", 0.1484, 0.5002, 0.8328], ["O", "2i", 0.2113, 0.178, 0.7589], ["O", "2i", 0.3266, 0.9043, 0.9], ["O", "2i", 0.3564, 0.332, 0.0857], ["O", "2i", 0.3778, 0.6232, 0.3164], ["O", "2i", 0.4437, 0.9697, 0.6339], ["O", "2i", 0.4805, 0.6219, 0.6455]], "relaxed_in": "r²SCAN", "starting_structure": "a measured one from the Crystallography Open Database"}, "values": {"mean_charges_e": {"Pb": 1.52, "Bi": 2.06, "P": 3.86, "O": -1.47}, "charges_of_unlike_sites_e": {"Bi1": 2.03, "Bi2": 2.04, "Bi3": 2.11, "O1": -1.53, "O2": -1.53, "O3": -1.54, "O4": -1.51, "O5": -1.52, "O6": -1.22, "O7": -1.53, "O8": -1.51, "O9": -1.23, "O10": -1.53}, "mean_basin_volumes_Å3": {"Pb": 19.8, "Bi": 18.2, "P": 2.8, "O": 14.4}}, "ground_state": {"method": "r²SCAN", "program": "our DFT code", "energy_above_hull_meV_per_atom": 0, "magnetic_order": "none"}, "notes_on_the_results": {"notes": ["The remaining notes are on the crystal's structure and ground state.", "Without spin–orbit coupling, a wide gap in r²SCAN of an oxide of Bi is typically within about 10% of the measured edge of absorption."]}, "run_times": {"this_property": ["Our DFT code, r²SCAN single point with Bader charges (31 atoms, 100 k-points): 28 s on 16 vCPUs (AMD EPYC)."]}}